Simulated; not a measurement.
{"formula": "B2O3", "space_group": "Cmc2_1", "property": "point defect", "of": {"defect": "Cl on O's site", "site": ["O", "4a", 0, 0.2453, 0.9325]}, "method": {"name": "DD-RSH-CAM supercell at one k-point, with the atoms held where r²SCAN left them after a search in PBEsol, and corrected for its size", "program": "VASP 6.6.1, with our DFT code for the band gap and the permittivities, and pydefect 0.10.1 for the correction", "known_error": "Seventeen donors' levels were 0.19 eV from measured ones on average, but the six deeper than 0.1 eV were 0.4 off and the worst 1.7."}, "notes": ["The study in r²SCAN has these doubts. A charge more negative than −1 would be unusual for this defect, and isn't counted. Its last electrons may be trapped on the host's atoms beside it. Whether a charge more negative than −1 is stable isn't known, since that turns on an energy that this method can't give. The hybrid ran only on its structures, so a level beside a charge of −3 isn't settled here either.", "Only the nearest neighbours are listed, so longer bonds may be left out.", "In our tests on nine oxides of Zn, Cd or main-group metals, DD-RSH-CAM's gap was always wider than the measured one, by 0.7 eV on average. So this gap may be too wide, and levels may lie nearer one edge or both than is given.", "The remaining notes are on the crystal's structure and ground state.", "The measured crystal that matches it was made under high pressure, and may be only metastable at normal pressure.", "A real form can lie above another if it is made at high pressure or temperature. DFT can also misrank two forms, as r²SCAN puts rutile above anatase, and hcp Co above bcc.", "The gap in r²SCAN is typically 20 to 30% too narrow, by our tests."], "caution": "Some of these results are doubtful; see the notes after them.", "values": {"host_band_gap_eV": 12.96, "stable_charges": [1, -1], "further_charges_may_be_stable": true, "transition_levels": [{"charges": "+1/-1", "above_valence_band_eV": 7.87, "below_conduction_band_eV": 5.09}]}, "structure": {"cell": {"a": 7.809, "b": 4.617, "c": 4.132}, "sites": [["B", "8b", 0.1651, 0.1591, 0], ["O", "4a", 0, 0.2453, 0.9325], ["O", "8b", 0.2091, 0.1304, 0.3505]], "relaxed_in": "r²SCAN", "starting_structure": "a measured one from the Crystallography Open Database"}, "ground_state": {"method": "r²SCAN", "program": "our DFT code", "energy_above_hull_meV_per_atom": 11, "magnetic_order": "none"}, "notes_on_the_results": {"notes": ["Charges from +1 to −3 were calculated, in a supercell of 120 atoms whose images lie 10.0 Å apart. There, at one mean-value k-point, away from Γ, VASP relaxed 19 defect structures with PBEsol, and then, with r²SCAN, the best at each charge that the defect held. A relaxation stops, often at its first step in the second functional, once it is predicted to gain under 4 meV more in the first or 8 meV in the second, and that gain is counted. One that runs out of steps may have up to 50 meV left. The size correction (after Kumagai and Oba) uses a static permittivity of 6.1 to 6.3 by axis. Of two sites it is on the one that is lowest at a charge of +1, by 1.84 eV in PBEsol. Its other charges were started only there, and on another site its levels may differ.", "VASP then ran DD-RSH-CAM on five of the defect's structures and on the perfect cell, with the atoms held. Those are the states that were stable in r²SCAN or might become so, and the hybrid hasn't tested any other charge. The valence-band top is the perfect cell's highest level, moved by r²SCAN's step from its k-point to the true top, and the gap of 13.0 eV is DD-RSH-CAM's by our DFT code. DD-RSH-CAM's share of exact exchange falls from 100% at short range to 35% at long range, which is the inverse of the crystal's electronic permittivity, and is half way between at 0.3 Å.", "As the Fermi level rises through the gap, the defect's charge seems to go from +1 to −1, then −3. (+1/−1) lies 7.87 eV above the valence-band top and 5.09 eV below the conduction-band bottom. It takes more than one electron at once (negative U), and there the charge 0 lies 0.98 eV higher. (−1/−3) isn't settled, and came out 9.48 eV above the valence-band top and 3.48 eV below the conduction-band bottom. It takes more than one electron at once (negative U), and there the charge −2 lies 0.37 eV higher.", "Counting from the valence-band top, the study from r²SCAN's energies, in HSE06's gap of 10.6 eV, has (+1/−1) at 6.16 eV; (−1/−3) at 7.84 eV. That puts (+1/−1) 4.48 eV and (−1/−3) 2.80 eV below HSE06's conduction-band bottom. Not all of that study's levels are settled.", "At a charge of +1, it has 2 B at 1.88 Å, where O had 2 B at 1.38 Å, and lies 0.4 Å off the site. At a charge of −1, it has 1 B at 1.75 Å, where O had 2 B at 1.38 Å (of which 1 B is now 2.64 Å away), and lies 0.6 Å off the site, and 2 B atoms have moved 0.9 to 1.0 Å off their sites. At a charge of −3, it has 2 B at 1.88 to 1.99 Å, where O had 2 B at 1.38 Å, and lies 0.9 Å off the site, and 2 B atoms have moved 0.7 to 1.0 Å off their sites.", "At a charge of −2, DD-RSH-CAM leaves a force of 0.9 eV/Å, net of any in the perfect cell, on an atom of a localised state that misses being stable by 0.37 eV, so that state might gain up to some tenths of an eV by relaxing.", "The remaining notes are on the crystal's structure and ground state.", "The crystal lies 11 meV per atom above another structure of this formula, a measured one (COD 1510796) in space group P3_121."]}, "run_times": {"this_property": ["Our DFT code, r²SCAN DFPT permittivity and Born charges with their ground state (10 atoms, 120 k-points, further k-points of its own for the field's response): 10 s on 4 vCPUs (AMD EPYC).", "Our DFT code, RPA@r²SCAN dielectric matrix at one q-point with its ground state (10 atoms, 6 k-points, 669 empty bands, 150 eV screening cutoff): 10 s on 4 vCPUs (AMD EPYC).", "Our DFT code, DD-RSH-CAM single point (10 atoms, 64 k-points): 12 s on 16 vCPUs (AMD EPYC).", "Our DFT code, DD-RSH-CAM's screened stand-in single point with band energies (10 atoms, 64 k-points, bands at 4 k-points): 20 s on 16 vCPUs (AMD EPYC).", "Our DFT code, r²SCAN single point (10 atoms, 120 k-points): 6 s on 4 vCPUs (AMD EPYC).", "Our DFT code, HSE06 single point with band energies (10 atoms, 64 k-points, bands at 4 k-points): 16 s on 16 vCPUs (AMD EPYC).", "Our DFT code, r²SCAN single point with band energies (10 atoms, 7×7×7 k-mesh, bands at 4 k-points): 8 s on 4 vCPUs (AMD EPYC).", "Our DFT code, r²SCAN DFPT Γ-point phonons, permittivity and Born charges with their ground state (10 atoms, 120 k-points, further k-points of its own for the field's response): 11 s on 16 vCPUs (AMD EPYC).", "pydefect, finite-size charge corrections, 24 runs: 1 to 4 s each on 4 vCPUs, summing to 69 s.", "Its runs, timed or not, include those on the perfect crystal, and the semilocal search for the defect's structures."]}}